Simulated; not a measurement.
{"formula": "SrGaBi2", "space_group": "P4/mmm", "property": "relaxed structure and formation energy", "method": {"name": "r²SCAN+rVV10", "program": "our DFT code"}, "notes": ["A learned potential took the relaxation's first steps, and DFT finished it. No distortion of lower symmetry was looked for, except any that an order of spins or orbitals brings, so the crystal may be unstable against one.", "The values with spin–orbit coupling rest on a further run, with no atom moved. All the others leave it out. In our tests on six compounds, our DFT code and VASP differed by 0.01 eV per atom on average in the coupling's effect on the formation energy.", "The hull is built from a list of measured and predicted phases of these elements, in the same method. Most of those were relaxed by a learned potential and then loosely by DFT, which in a few left the potential's cell as it was.", "Without spin–orbit coupling, which lowers free atoms of Tl, Pb, Bi and Po, the cohesive energy is too high.", "The states at the Fermi level are averaged over about 0.1 eV.", "Our list of phases has no other structure of this formula, so none was compared."], "structure": {"cell": {"a": 4.877, "c": 4.895}, "sites": [["Sr", "1a", 0, 0, 0], ["Ga", "1c", 0.5, 0.5, 0], ["Bi", "2e", 0, 0.5, 0.5]], "relaxed_in": "r²SCAN+rVV10", "before_relaxation": {"source": "a calculated one from the Alexandria database", "space_group": "P4/mmm", "cell": {"a": 4.938, "c": 4.961}, "sites": [["Sr", "1a", 0, 0, 0], ["Ga", "1c", 0.5, 0.5, 0], ["Bi", "2e", 0, 0.5, 0.5]]}}, "values": {"formation_energy_eV_per_atom": -0.437, "energy_above_hull_meV_per_atom": 125, "cohesive_energy_eV_per_atom": 2.95, "band_gap_eV": 0.0, "states_at_fermi_level_per_eV_per_atom": 0.34, "unenhanced_sommerfeld_coefficient_mJ_per_K2_per_mol_of_atoms": 0.81, "density_g_per_cm3": 8.2, "volume_Å3_per_atom": 29.11, "magnetic_order": "none", "formation_energy_with_spin_orbit_eV_per_atom": -0.449, "band_gap_with_spin_orbit_eV": 0.0, "states_at_fermi_level_with_spin_orbit_per_eV_per_atom": 0.31, "dimensions_of_bonding": 3, "is_polar": false, "nearest_neighbours_Å": {"Bi–Bi": 3.45, "Sr–Ga": 3.45}, "neighbours": {"Sr": "4 Ga at 3.45 Å and 8 Bi at 3.46 Å [cuboctahedron]", "Ga": "4 Sr at 3.45 Å and 8 Bi at 3.46 Å [cuboctahedron]", "Bi": "4 Bi at 3.45 Å, 4 Sr at 3.46 Å and 4 Ga at 3.46 Å"}, "lowest_mixture_of_other_formulas": [{"formula": "SrBi2", "space_group": "P2_1/m", "share_of_atoms": 0.562, "formation_energy_eV_per_atom": -0.726, "structure_is_by_analogy": true}, {"formula": "SrGa4", "space_group": "I4/mmm", "share_of_atoms": 0.312, "formation_energy_eV_per_atom": -0.492, "structure_is_from": "the Materials Project"}, {"formula": "Bi", "share_of_atoms": 0.125}], "energy_above_that_mixture_meV_per_atom": 125}, "notes_on_the_results": {"notes": ["The formation energy is relative to fcc Sr (ferromagnetic in r²SCAN+rVV10, unlike the real metal; the moments lower that metal by about 8 meV per Sr atom), α-Ga and rhombohedral Bi.", "No moments survive from a start with parallel spins."], "on_the_method": {"known_error": "On compounds with a large volume per atom in our tests, it missed measured formation enthalpies by 0.06 eV per atom and volumes by 1.7% on average. Its competing phases and elements may have used any of our builds. Put on one zero, their energies agreed within 0.13 meV per atom in nine of ten, but about one magnetic run in fifty ended in another state."}}, "run_times": {"relaxation_and_ground_state": ["The learned potential PET-MAD, first guess at the structure, which DFT may not use (4 atoms): 14 s on 4 vCPUs (AMD EPYC).", "Our DFT code, r²SCAN+rVV10 single point, 3 runs (4 atoms): from 7 s (5×5×5 k-mesh, spin-polarised) to 12 s (250 k-points, spin-polarised, light settings) on 4 vCPUs (Intel Xeon), summing to 27 s.", "Our DFT code, r²SCAN+rVV10 relaxation (4 atoms, 320 k-points, 5 steps): 16 s on 4 vCPUs (Intel Xeon).", "Our DFT code, r²SCAN+rVV10 relaxation (4 atoms, 1,764 k-points, 5 steps): 21 s on 16 vCPUs (Intel Xeon).", "Our DFT code, r²SCAN+rVV10 single point with band energies (4 atoms, 360 k-points, bands at 193 k-points): 15 s on 4 vCPUs (Intel Xeon).", "Our DFT code, r²SCAN+rVV10 single point with density of states (4 atoms, 1,296 k-points): 24 s on 4 vCPUs (Intel Xeon).", "Our DFT code, r²SCAN+rVV10+SOC single point with density of states (4 atoms, 1,296 k-points): 16 s on 16 vCPUs (Intel Xeon).", "Together these used 16 vCPU-minutes."]}}